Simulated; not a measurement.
{"formula": "HgCd2O3", "space_group": "R-3m", "property": "barrier to an ion's migration", "of": {"ion": "Cd", "charge": 2, "mechanism": "vacancy", "path": "the easiest"}, "method": {"name": "HSE06 in a supercell, on paths from nudged elastic bands in the learned potential PET-MAD", "program": "The DFT code, with UPET 0.3.1 and ASE 3.30 for the paths", "known_error": "In our tests on 21 barriers of charged defects in insulators, nearly all of them vacancies, HSE06 missed the measured one by 0.16 eV on average and was too low in 17, where r²SCAN missed by 0.13 eV."}, "notes": ["The barrier is the least energy, above the lowest form of one isolated vacancy, at which the hops that were found join into an endless path. The energy to make the vacancy, its binding to other defects, and zero-point motion are left out.", "The potential's own figures come from structures that the learned potential PET-MAD relaxed and DFT didn't. The potential was trained on r²SCAN, and has no notion of charge.", "HSE06 samples the supercell's whole zone with a mesh of 4 k-points.", "Within one search, any second potential only recalculates the energies, with no atom moved, and its figures aren't given here.", "The search follows a limited number of forms and hops, and can miss a lower path.", "Fixed settings of the search for hops, unless a run says otherwise: BFGS relaxes the defect's forms to 0.015 eV/Å or for 150 steps, whichever comes first. Each hop is first relaxed halfway along, in up to 5 of the roomiest ways past the atoms in between. Only hops that may bear on a barrier, and a few more, get a band, by one of those ways. Another way gets one only if its middle lies below that band's top, so a lower way can be missed. A band starts with 5 to 9 images between its ends, and has springs of 1 eV/Å² and the improved tangent. FIRE moves it to 0.3 eV/Å or for 25 steps, and then, with its top image climbing and looser limits for the others, to 0.04 eV/Å or for 80 steps. A band that passes a resting place is split there. A top image that hasn't settled is then moved on its own, by BFGS. A hop is given up if its ends relax to other places, if over 0.12 eV/Å is left on its top image, or if an atom jumps over 2.2 Å between images. In a larger cell BFGS relaxes each form and saddle to 0.01 eV/Å or for 110 steps, with a saddle kept from moving along its unstable mode, or along its band if none is found. It counts as lost there if its fastest atom's distance to one of its 4 nearest neighbours changes by over 0.3 Å. Any band still running 120 minutes into the search is stopped, and so is any relaxation at 180 minutes.", "Fixed settings of the denser bands in PET-MAD: up to 12 hops that still have no saddle, and may decide the easiest path or the barrier that was asked for, get such bands from two starts, and keep the lower. Those have 7 to 35 images between their ends, whatever number the run has set, and springs of 5 eV/Å². FIRE moves them whole for up to 250 steps, and only then do their top images climb, by BFGS. They are given up 220 minutes into the search, and in this potential the search's other two limits on time are 180 minutes longer than usual.", "Fixed settings of DFT's correction of a hop: it takes up to 10 quasi-Newton steps, which start from the potential's force constants and move no atom over 0.2 Å. They end once the next is predicted to change the energy by under 0.02 eV, or 0.06 after the last that is allowed, and that change is added. A saddle whose first forces reach 0.15 eV/Å (rms) is also tested by a step off it, if any step is left. HSE06 takes its own such steps after the semilocal functional's, from that one's geometry and force constants wherever it has settled the cell.", "The values leave out spin–orbit coupling.", "The remaining notes are on the crystal's structure and ground state.", "The gap of an oxide of Zn, Cd, In or tetravalent Sn in r²SCAN is often half the real one."], "caution": "Some of these results are doubtful; see the notes after them.", "values": {"barrier_eV": 0.8, "path_crosses_the_crystal": "in the ab plane", "hops_calculated_in_DFT": [{"between": "two Cd sites", "length_Å": 3.42, "direction": "along a", "saddle_above_the_lowest_form_eV": 0.8}, {"between": "two Cd sites", "length_Å": 3.3, "saddle_above_the_lowest_form_eV": 0.96}], "neighbours_of_the_moving_ion": {"at_the_limiting_saddle": "4 O at 2.05 to 2.39 Å and 3 Cd at 2.91 to 3.40 Å", "nearest_other_atom_there": "Hg at 3.36 Å", "nearest_O_there_had_they_not_moved": "1.53 to 2.53 Å", "nearest_O_when_it_is_on_its_lattice_site": "6 at 2.30 to 2.38 Å"}, "by_the_learned_potential_alone": {"barrier_without_size_correction_eV": null, "energies_along_the_limiting_hop_without_size_correction_eV": [0.0, 0.15, 0.55, 0.76, 0.77, 0.76, 0.52, 0.15, 0.0], "limiting_hop_bows_by_Å": 0.4}}, "structure": {"cell": {"a": 3.42, "c": 26.827}, "sites": [["Hg", "3a", 0, 0, 0], ["Cd", "6c", 0, 0, 0.2161], ["O", "3b", 0, 0, 0.5], ["O", "6c", 0, 0, 0.0736]], "relaxed_in": "r²SCAN", "starting_structure": "a calculated one from the Alexandria database"}, "ground_state": {"method": "r²SCAN", "program": "dft", "energy_above_hull_meV_per_atom": 7, "magnetic_order": "none"}, "notes_on_the_results": {"notes": ["The supercell has 96 atoms and repeats every 11.9 Å, with the crystal's lattice held. The vacancy is made by removing Cd²⁺, against a uniform background charge, so no polaron goes with it. The lattice is r²SCAN's, and HSE06's own could give another barrier. The potential has no notion of charge, so its own energies may be those of another charge.", "The barrier isn't corrected for the strain between the defect and its periodic copies, which is often worth 0.1 eV. The potential's correction, from a cell of 192 atoms (13.7 Å), wasn't applied, since its energies shift there against each other by up to 0.36 eV, which is more than strain would explain, so the cell's size may matter more than usual. With the larger cell's energies, the potential's own barrier would go from 0.77 to 0.42 eV. No elastic band was run there, and its forms and saddles were only relaxed again, so one of them may have turned into another. By a sum over point charges, the charge's interaction with its copies makes the barrier too high by about 0.4 eV divided by the static permittivity, which wasn't calculated.", "For comparison, r²SCAN by the DFT code puts the limiting saddle 0.86 eV above the same form of the vacancy, in the same supercell, where HSE06 has 0.80. r²SCAN's forces were already small for the vacancy and the saddle, which it left as the potential had relaxed them.", "On the vacancy as the potential had relaxed it, HSE06 found forces of 0.23 eV/Å (rms), and took 1 step, which moved atoms by up to 0.10 Å. On the saddle as the potential had relaxed it, HSE06 found forces of 0.24 eV/Å (rms), and took 1 step, which moved atoms by up to 0.08 Å.", "Of 3 candidate hops, the potential has a finished band for 2. Those with no finished band include one of 4.76 Å, whose roughly relaxed middle lies at 4.53 eV.", "The potential's own barrier has no value, since the top of a hop that may decide the barrier changes from 0.77 to 0.42 eV between supercells of 96 and 192 atoms. Taken as they stand, its energies give 0.77 eV in this supercell."]}, "run_times": {"this_property": ["HSE06 single point (6 atoms, 100 k-points): 9 s on 16 vCPUs (AMD EPYC).", "HSE06 single point, 8 runs (95 atoms, 4 k-points, charged cell): 59 s to 1.8 min each on 32 vCPUs (AMD EPYC), summing to 11 min.", "r²SCAN single point, 2 runs: 5 s (6 atoms, 100 k-points) and 41 s (95 atoms, 4 k-points, charged cell) on 4 vCPUs (AMD EPYC).", "r²SCAN single point, 2 runs (95 atoms, 4 k-points, charged cell): 18 to 23 s each on 16 vCPUs (AMD EPYC).", "The learned potential PET-MAD, relaxations and nudged elastic bands for a vacancy's hops, then single points of the smaller cell in PET-OMat (95 atoms, at least 2 paths, minima and saddles relaxed again with 191 atoms): 3.4 min on 16 vCPUs (AMD EPYC).", "The learned potential PET-MAD, finite-difference Hessian to precondition DFT's steps, 3 runs (95 atoms): 95 s to 2.1 min each on 4 vCPUs (AMD EPYC), summing to 5.5 min.", "Together these used 7.6 vCPU-hours."]}}